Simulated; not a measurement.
{"formula": "RuAsTe", "space_group": "P2_1/c", "property": "point defect", "of": {"defect": "I on Te's site"}, "method": {"name": "r²SCAN supercell at one k-point, searched from several starting structures in PBEsol, corrected for its size, and set against HSE06's band edges", "program": "VASP 6.6.1, with our DFT code for the band edges and the permittivity, and pydefect 0.10.1 for the correction"}, "notes": ["Charges from +1 to −1 were calculated, in a supercell of 48 atoms whose images lie 9.5 Å apart. There, at one mean-value k-point, away from Γ, VASP relaxed ten defect structures with PBEsol, and then, with r²SCAN, the best at each charge that the defect held. A relaxation stops, often at its first step in the second functional, once it is predicted to gain under 4 meV more in the first or 8 meV in the second, and that gain is counted. One that runs out of steps may have up to 50 meV left. The size correction (after Kumagai and Oba) uses a static permittivity of 23 to 28 by axis.", "I₂ is taken as no richer than at 1000 K and 1 bar, and all else is at 0 K.", "Only the nearest neighbours are listed, so longer bonds may be left out."], "caution": "Some of these results are doubtful; see the notes after them.", "values": {"host_band_gap_eV": 1.64, "stable_charges": [1, 0], "further_charges_may_be_stable": true, "transition_levels": [{"charges": "+1/0", "above_valence_band_eV": 1.62, "below_conduction_band_eV": 0.02, "kind": "shallow donor"}], "formation_energy_with_fermi_level_at_valence_band_top_eV": {"+1": 0.46, "0": 2.08}, "formation_energy_with_fermi_level_in_mid_gap_eV": 1.28, "growth_for_these_energies": {"favours_the_defect": "most", "chemical_potentials_from_elements_at_0_K_eV": {"I": -1.06, "Te": -0.75}, "in_equilibrium_with": ["I₂ gas at 1000 K and 1 bar", "elemental Ru", "solid RuAs₂ from the Materials Project"]}}, "structure": {"cell": {"a": 6.396, "b": 6.327, "c": 6.439, "beta": 113.39}, "sites": [["Ru", "4e", 0.215, 0.009, 0.2056], ["As", "4e", 0.1462, 0.1436, 0.8309], ["Te", "4e", 0.344, 0.6247, 0.134]], "relaxed_in": "r²SCAN", "starting_structure": "a calculated one from the Materials Project"}, "ground_state": {"method": "r²SCAN", "program": "our DFT code", "energy_above_hull_meV_per_atom": 0, "magnetic_order": "none"}, "notes_on_the_results": {"notes": ["Aligned by the mean electrostatic potential, HSE06's valence-band top lies 0.35 eV below r²SCAN's, and its conduction-band bottom 0.22 eV above r²SCAN's, whose gap is 1.08 eV with the supercell's settings. These values leave out spin–orbit coupling, which narrows the ground state's gap by 0.04 eV. Unless it is said below, a deep level stays put while those edges move, so its depth changes by that edge's shift.", "The level (+1/0) is shallow: no deeper state of its electron was found by a search that began in PBEsol, and a hydrogen-like model with a calculated band mass of 0.94 free-electron masses binds it by roughly 0.02 eV.", "At a charge of +1, it has 3 Ru at 2.69 Å and 1 As at 2.88 Å, where Te had 3 Ru at 2.67 to 2.69 Å and 1 As at 2.71 Å.", "This method can miss carriers that trap themselves on low-spin Co in its oxides, so it may miss one on Ru here, and a shallow level may in truth be deep. At a charge of −1 the extra electrons spread widely from each of the search's usual starting structures that settled in PBEsol, whose conduction band lies too low. So four distorted starting structures were relaxed again at a k-point where that band lies 0.30 eV higher. None gave a settled structure with those electrons localised in the gap. A DX centre isn't ruled out.", "The remaining notes are on the crystal's structure and ground state.", "Without spin–orbit coupling, a narrow gap in r²SCAN of a compound of Sb, Te, Hg or Tl can be too wide as well as too narrow."], "on_the_method": {"known_error": "Twenty donors' levels were 0.15 eV from measured ones on average, but the seven deeper than 0.1 eV were 0.4 off and the worst 1.4; formation energies were 0.5 eV off for Schottky and Frenkel pairs, nearly all in halides, and a like calculation of neutral oxygen vacancies was 0.8 eV off."}}, "run_times": {"this_property": ["Our DFT code, r²SCAN single point (12 atoms, 40 k-points): 11 s on 4 vCPUs (Intel Xeon 6975P-C).", "Our DFT code, HSE06 single point with band energies (12 atoms, 72 k-points, bands at 6 k-points): 6.1 min on 16 vCPUs (Intel Xeon).", "Our DFT code, r²SCAN single point with band energies (12 atoms, 80 k-points, bands at 4 k-points): 11 s on 4 vCPUs (Intel Xeon).", "Our DFT code, r²SCAN DFPT Γ-point phonons, permittivity and Born charges with their ground state (12 atoms, 96 k-points, further k-points of its own for the field's response): 6 s on one H100 GPU.", "pydefect, finite-size charge corrections, 9 runs: 2 to 3 s each on 4 vCPUs, summing to 20 s.", "Its runs, timed or not, include those on the perfect crystal, and any on an element, but not those behind its hull of competing phases."]}}